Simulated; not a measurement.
{"formula": "CaCoCmO4", "space_group": "I4mm", "property": "refractive index and optical absorption", "method": {"name": "r²SCAN+U by independent particles, moved to HSE06's gap, without excitons, local fields, phonons or spin–orbit coupling", "program": "dft", "known_error": "In our test on pyrite, in which so large a shift was set by d levels, this method put the edge of absorption over 1 eV too high."}, "notes": ["Spin–orbit coupling, which is left out, narrows the band gap by an estimated 0.38 eV, and may move the onsets by as much. A solar cell's efficiency could be far from this one.", "The onsets share the error of HSE06's gap. We have no test on such magnets, and in our tests on four magnetic dioxides of actinides HSE06 missed the measured gap by 0.3 eV on average.", "The remaining notes are on the crystal's structure and ground state.", "Nearly all the compounds of Cm from which the hull is built are copies of like elements' compounds, so a missing competing phase is likelier than usual.", "In our tests on oxides, the gap in r²SCAN with a U missed measured ones by 0.5 eV on average, and was about as often too wide as too narrow.", "With spin–orbit coupling a gap in r²SCAN+U is usually too narrow, so it needn't be nearer the real one than the gap without.", "r²SCAN+U can choose the wrong magnetic order, or give one to a crystal that really has none."], "caution": "Some of these results are doubtful; see the notes after them.", "structure": {"cell": {"a": 3.724, "c": 11.863}, "sites": [["Ca", "2a", 0, 0, 0], ["Co", "2a", 0, 0, 0.3654], ["Cm", "2a", 0, 0, 0.7197], ["O", "2a", 0, 0, 0.1939], ["O", "2a", 0, 0, 0.5277], ["O", "4b", 0, 0.5, 0.3563]], "relaxed_in": "r²SCAN+U (U = 2.3 eV on Co)", "starting_structure": "a guess, made by putting other elements into another crystal's structure, with its cell estimated from like compounds, by learned potentials and a fit to DFT's volumes"}, "values": {"refractive_index_at_long_wavelengths": 2.26, "electronic_permittivity": 5.09, "refractive_index_at_589_nm": 2.36, "refractive_index_at_589_nm_by_polarisation": {"across c": 2.34, "along c": 2.38}, "birefringence_at_long_wavelengths": 0.05, "birefringence_at_589_nm": 0.037, "abbe_number": null, "onset_of_direct_absorption_at_1_per_μm_eV": 3.04, "onset_above_band_gap_eV": 0.33, "onset_of_direct_absorption_at_10_per_μm_eV": 3.47, "direct_absorption_at_589_nm_per_μm": 0, "efficiency_of_an_ideal_solar_cell_0.5_μm_thick_by_direct_absorption_percent": 5.3}, "ground_state": {"method": "r²SCAN+U", "program": "dft", "energy_above_hull_meV_per_atom": 33, "magnetic_order": "antiferromagnetic"}, "notes_on_the_results": {"notes": ["The shift to HSE06's gap, of 1.24 eV, is probably set by d or f levels. It would then be false for the other transitions, and this spectrum far from the real one.", "Every transition is moved up by 1.24 eV, which makes the least direct gap 2.72 eV, as in HSE06. That is also its band gap.", "The transition across r²SCAN+U's least direct gap is weak: its Kane energy 2|p|²/m is 0.04 eV, as a mean over polarisations (0.06 across c and 0.00 along c). The first transition at that point whose mean Kane energy is 1 eV or more lies 1.31 eV higher.", "Direct absorption that is under 1 per μm, but can still matter in a thick piece, begins at the least direct gap of 2.72 eV.", "Some polarisation reaches 1 per μm at 2.82 eV, and at 3.42 eV all of them do, a spread of 0.60 eV. By axis, it is first reached at 2.83 eV across c and 3.41 eV along c.", "Up to 10 eV, the mean ε₂, smoothed by 0.1 eV, has peaks of 4.1 at 4.2 eV and 6.0 at 7.7 eV.", "The mean index rises by 0.0942 from 656 to 486 nm, for an Abbe number of 14.4, which doesn't count, since the crystal absorbs at or near those wavelengths.", "Sunlight (AM1.5G) offers 3.8 mA/cm² above the band gap of 2.72 eV, of which a film 500 nm thick on a mirror, with no reflection at its front, absorbs 2.4. With only the radiative loss of a perfect absorber with that gap, a film's efficiency would be 5.3%.", "In a magnet one shift for all transitions is crude, and those within an ion's own shell, which colour many such crystals, are missing. Its magnetic order, with its orbitals, has less symmetry than the given structure, and so adds to any difference between polarisations. Domains, or warmth, would average that part out. If p, d or f levels of Cm form a band edge, spin–orbit coupling mixes them, which can brighten a weak or forbidden transition, though not one that parity forbids, and can shrink the spread between polarisations. r²SCAN+U misplaces the f levels of Cm, so the transitions from or to them are unreliable.", "If this gap lies between the filled and the empty d levels of Co, HSE06 may overstate it, since in pyrite it sets such levels over 1 eV farther apart than GW does (Zhang and Jiang, 2021, Front. Chem. 9, 747972). The onsets would then be too high, and the index too low.", "The remaining notes are on the crystal's structure and ground state.", "One compound that might be among its lowest competing phases, Co₃Cm₄O₁₀ (structure by analogy, space group P2_1/c, with 68 atoms in its primitive cell), went uncalculated, so the energy above the hull may be too low."]}, "run_times": {"this_property": ["HSE06 single point with band energies (14 atoms, 48 k-points, bands at 5 k-points, spin-polarised): 6.2 min on 16 vCPUs (Intel Xeon).", "r²SCAN+U single point with independent-particle optics, 2 runs (14 atoms, 240 k-points, spin-polarised): 91 s (1 k-point for the optics, 62 empty bands) and 18 min (82 empty bands, k·p interpolation between the k-points) on 16 vCPUs (Intel Xeon).", "Together these used 6.7 vCPU-hours."]}}